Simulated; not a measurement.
{"formula": "BiNi2FeO6", "space_group": "R3", "property": "orbital make-up of the electronic states", "method": {"name": "r²SCAN+U (U = 2.4 eV on Ni and 2.5 eV on Fe), with Löwdin's projections of the states", "program": "our DFT code", "known_error": "In our tests on eleven compounds of Cr to Ni, VASP's U, which acts on other orbitals than our DFT code's, gave the d states 1 to 9 points more of the valence edge, in one made the lowest empty state another band's, and moved the d states' centre up by up to 0.4 eV and the anion's p down by up to 0.6 in the five where those were compared, while another choice of orbitals often changes a share by 10 to 60% of itself."}, "notes": ["Our DFT code projects the states on free atoms' orbitals, made orthogonal by Löwdin's method, and our own script averages over energy, so counts and shares are approximate.", "A shell's centre is the mean energy of the middle 80% of its filled states, over all its element's atoms, and its marks are the means around their 10% and 90% points. Its count includes its share of the bonds, so a formally empty shell has one too.", "What a shell has below the lowest energy that is counted, as in the 2s bands of N, O and F, is left out, so its count can be short.", "Energies are from the valence-band top, and states are counted down to −12 eV, or −17 for Bi 6s. A shell may have gaps between its marks, so its centre is a mean and needn't be a level. Weight in a distant band can pull a mark far out, and the centre too.", "The U lowers the filled states of the shell that it acts on and raises the empty ones, so these figures depend on its size.", "The shares of the highest filled and the lowest empty state are means over any states that are degenerate with them. Those within 0.3 eV can differ, since a flatter band nearby can outweigh that state.", "The rest of the states lies in shells that aren't named, such as most elements' outer s, or in no orbital, as between the atoms. Most metals' empty p shells aren't projected on, so their neighbours' counts and shares take in part of that weight.", "These states are calculated without spin–orbit coupling, which would split Bi 6p.", "The remaining notes are on the crystal's structure and ground state.", "A non-collinear magnetic order, of which none was calculated, may be lower.", "In our tests on oxides, the gap in r²SCAN with a U missed measured ones by 0.5 eV on average, and was about as often too wide as too narrow.", "r²SCAN+U can choose the wrong magnetic order, or give one to a crystal that really has none."], "structure": {"cell": {"a": 5.206, "c": 14.03}, "sites": [["Bi", "3a", 0, 0, 0], ["Ni", "3a", 0, 0, 0.2051], ["Ni", "3a", 0, 0, 0.7048], ["Fe", "3a", 0, 0, 0.4975], ["O", "9b", 0.0031, 0.693, 0.1052], ["O", "9b", 0.043, 0.367, 0.2698]], "relaxed_in": "r²SCAN+U (U = 2.4 eV on Ni and 2.5 eV on Fe)", "starting_structure": "a calculated one from the Alexandria database"}, "values": {"filled_shells": {"Bi 6s": {"electrons_per_atom": 1.1, "centre_eV": -9.43, "lower_mark_eV": -9.9, "upper_mark_eV": -5.0}, "Bi 6p": {"electrons_per_atom": 1.1, "centre_eV": -4.79, "lower_mark_eV": -6.5, "upper_mark_eV": -2.1}, "Ni 3d": {"electrons_per_atom": 8.2, "centre_eV": -2.58, "lower_mark_eV": -5.2, "upper_mark_eV": -0.8}, "Fe 3d": {"electrons_per_atom": 5.6, "centre_eV": -5.95, "lower_mark_eV": -7.0, "upper_mark_eV": -2.1}, "O 2p": {"electrons_per_atom": 5.1, "centre_eV": -3.0, "lower_mark_eV": -5.9, "upper_mark_eV": -0.7}}, "shares_within_0.3_eV_of_the_valence_band_top_percent": {"O 2p": 65, "Ni 3d": 30, "Fe 3d": 3, "the rest": 2}, "shares_within_0.3_eV_of_the_conduction_band_bottom_percent": {"O 2p": 49, "Bi 6s": 21, "Ni 3d": 2, "Fe 3d": 1, "Bi 6p": 1, "the rest": 26}, "shares_of_the_highest_filled_state_percent": {"O 2p": 67, "Ni 3d": 25, "Fe 3d": 6, "the rest": 1}, "shares_of_the_lowest_empty_state_percent": {"O 2p": 45, "Bi 6s": 20, "Ni 3d": 3, "Bi 6p": 1, "the rest": 31}, "other_spins_edge_below_the_valence_band_top_eV": 0.09, "other_spins_edge_above_the_conduction_band_bottom_eV": 0.19, "top_and_bottom_have_opposite_spins": false}, "ground_state": {"method": "r²SCAN+U", "program": "our DFT code", "energy_above_hull_meV_per_atom": 26, "magnetic_order": "ferrimagnetic"}, "run_times": {"this_property": ["Our DFT code, r²SCAN+U single point with density of states (10 atoms, 7×7×7 k-mesh, 13×13×13 k-mesh for the density of states, spin-polarised): 56 s on 16 vCPUs (AMD EPYC)."]}}